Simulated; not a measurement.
{"formula": "VTe2", "space_group": "P-6m2", "property": "effective masses", "method": {"name": "HSE06 without spin–orbit coupling or phonons, as the bare bands' conductivity masses, averaged over each edge's carriers at 300 K", "program": "dft"}, "notes": ["Spin–orbit coupling on its heavy atoms can change the masses markedly.", "HSE06 can open a false gap in a magnetic chalcogenide, pnictide or intermetallic compound of V, Cr, Fe, Co or Ni that is really a metal, or make a real gap far too wide: in one of our tests three times the measured one.", "Coordinates of k are in the reciprocal axes of the conventional cell.", "The remaining notes are on the crystal's structure and ground state.", "r²SCAN+rVV10 can give a metal moments that are too large, or that the real one lacks, and can choose the wrong order."], "caution": "Some of these results are doubtful; see the notes after them.", "values": {"electron_mass_mₑ": 1.8, "electron_mass_in_the_lightest_direction_mₑ": 1.2, "electron_mass_in_the_heaviest_direction_mₑ": "over 50", "electron_density_of_states_mass_mₑ": 2.5, "effective_density_of_conduction_states_at_300_K_per_cm3": 1e+20, "hole_mass_mₑ": 0.58, "hole_mass_in_the_lightest_direction_mₑ": 0.25, "hole_mass_in_the_heaviest_direction_mₑ": 1.8, "hole_density_of_states_mass_mₑ": 2.0, "effective_density_of_valence_states_at_300_K_per_cm3": 7.3e+19}, "structure": {"cell": {"a": 3.624, "c": 27.428}, "sites": [["V", "1a", 0, 0, 0], ["V", "1d", "1/3", "2/3", 0.5], ["V", "2g", 0, 0, 0.2495], ["Te", "2g", 0, 0, 0.4371], ["Te", "2h", "1/3", "2/3", 0.0628], ["Te", "2i", "2/3", "1/3", 0.1869], ["Te", "2i", "2/3", "1/3", 0.3126]], "relaxed_in": "r²SCAN+rVV10", "starting_structure": "a calculated one from the Open Quantum Materials Database"}, "ground_state": {"method": "r²SCAN+rVV10", "program": "dft", "energy_above_hull_meV_per_atom": 138, "magnetic_order": "ferrimagnetic", "kind_of_order_is_decided_in_this_method": false}, "notes_on_the_results": {"notes": ["Electrons at 300 K, from the DFT code's levels in HSE06, without spin–orbit coupling, which isn't set up here for magnets. The sums are on a k-mesh of 2,904 points, which is filled where there are carriers. HSE06's levels were found at 86 distinct points, and give a gap of 0.22 eV. The electrons lie in valleys at H.", "Over all their valleys, the conductivity mass is 1.20 mₑ in the ab plane and over 1000 along c, with a harmonic mean of 1.80. The density-of-states mass is 2.54 mₑ, and so the complexity factor is 1.7, which is that mass over the conductivity mass's harmonic mean in all three directions, both unrounded, to the power 3/2. Somewhere among the calculated states within 0.1 eV of the edge, the band meets the next of its spin.", "A mass over 50 mₑ is only rough.", "The electrons' edge is of the spin of the negative moments. The density-of-states mass is that of one band with both spins which would hold as many carriers. In these bands the largest site moment is 1.49 μB, against r²SCAN+rVV10's 1.26 μB. The masses are averaged over any magnetic domains, with the moments held in their order, which a real crystal may have lost at 300 K.", "Holes at 300 K, from the DFT code's levels in HSE06, without spin–orbit coupling, which isn't set up here for magnets. The sums are on a k-mesh of 7,200 points, which is filled where there are carriers. HSE06's levels were found at 111 distinct points, and give a gap of 0.22 eV. The holes lie in twelve valleys near k = (0.06, 0.05, 0).", "Over all their valleys, the conductivity mass is 1.79 mₑ in the ab plane and 0.25 along c, with a harmonic mean of 0.58. The density-of-states mass is 2.04 mₑ, and so the complexity factor is 6.6, which is that mass over the conductivity mass's harmonic mean in all three directions, both unrounded, to the power 3/2. Among the calculated states within 0.1 eV of the edge, the next band of its spin lies at least 0.09 eV lower at the same wavevector.", "The density-of-states mass is that of one band with both spins which would hold as many carriers. In these bands the largest site moment is 1.49 μB, against r²SCAN+rVV10's 1.26 μB. The masses are averaged over any magnetic domains, with the moments held in their order, which a real crystal may have lost at 300 K.", "The remaining notes are on the crystal's structure and ground state.", "The crystal lies 138 meV per atom above another structure of this formula, one built by analogy with a form of MnTe₂, in space group Pa-3.", "Another structure of this formula, one from the Materials Project in space group P-3m1, lies 34 meV per atom below the crystal.", "The magnetic order is undecided, since the lowest states are too close to rank with confidence. Its opposed V moments are equal, as in an antiferromagnet, and it counts as ferrimagnetic only because no symmetry relates their sites.", "The V ions lie on a symmetry axis and, by a rough count from the net moment, may have their d level partly filled, and no run started from a Jahn–Teller distortion that alternates from ion to ion. So r²SCAN+rVV10 could have missed a gap that needs such a distortion, or an order of the orbitals or charges.", "The ground state's bands, in r²SCAN+rVV10, touch or overlap only slightly, and that functional can close a real gap."], "on_the_method": {"known_error": "We have no test on magnets or on so narrow a gap, and in our tests on 15 crystals without moments and with gaps over 1 eV, HSE06's electron masses were typically 10% from the measured ones, while holes' are less sure."}}, "run_times": {"this_property": ["HSE06 single point with band energies, 35 runs (12 atoms, 64 k-points, spin-polarised): from 6.5 min (bands at 2 k-points) to 17 min (bands at 4 k-points) on 16 vCPUs, summing to 6.1 h.", "PBEsol+U single point, 5 runs (12 atoms, 16 k-points, spin-polarised): 41 s to 4.0 min each on 4 vCPUs (Intel Xeon), summing to 9.1 min.", "PBEsol+U search for the lowest filling of the orbitals (12 atoms, 16 k-points, spin-polarised, light settings): 12 min on 4 vCPUs (Intel Xeon).", "HSE06 single point (12 atoms, 64 k-points, spin-polarised): 4.0 min on 16 vCPUs (Intel Xeon).", "Together these used 100 vCPU-hours."]}}